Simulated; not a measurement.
{"formula": "Zr7O11N2", "space_group": "P1", "property": "refractive index and optical absorption", "method": {"name": "r²SCAN by independent particles, moved to HSE06's gap, without excitons, local fields, phonons or spin–orbit coupling", "program": "dft", "known_error": "In our tests on 54 crystals with direct gaps over 1.2 eV, it missed the refractive index measured below the gap by 3% on average, while Abbe numbers were about a quarter too high, and absorption near the edge was often only half the measured."}, "notes": ["Coordinates of k are in the reciprocal axes of the conventional cell.", "The remaining notes are on the crystal's structure and ground state.", "The gap in r²SCAN is typically 20 to 30% too narrow, by our tests."], "values": {"refractive_index_at_long_wavelengths": 2.27, "electronic_permittivity": 5.14, "refractive_index_at_589_nm": 2.33, "refractive_index_at_589_nm_by_polarisation": {"at 48° from b": 2.32, "at 25° from c": 2.32, "at 31° from a": 2.34}, "birefringence_at_long_wavelengths": 0.018, "birefringence_at_589_nm": 0.02, "abbe_number": 29, "onset_of_direct_absorption_at_1_per_μm_eV": 4.59, "onset_above_band_gap_eV": 0.04, "onset_of_direct_absorption_at_10_per_μm_eV": 4.83, "direct_absorption_at_589_nm_per_μm": 0, "efficiency_of_an_ideal_solar_cell_0.5_μm_thick_by_direct_absorption_percent": 0.0}, "structure": {"cell": {"a": 8.08, "b": 8.09, "c": 8.12, "alpha": 72.8, "beta": 72.28, "gamma": 72.46}, "sites": [["Zr", "1a", 0, 0, 0], ["Zr", "1a", 0.0128, 0.8403, 0.6352], ["Zr", "1a", 0.0834, 0.5769, 0.284], ["Zr", "1a", 0.1568, 0.3866, 0.9206], ["Zr", "1a", 0.2127, 0.1876, 0.5854], ["Zr", "1a", 0.3302, 0.9456, 0.2369], ["Zr", "1a", 0.3958, 0.6948, 0.8932], ["Zr", "1a", 0.4401, 0.5077, 0.5375], ["Zr", "1a", 0.5212, 0.317, 0.1823], ["Zr", "1a", 0.6052, 0.1012, 0.7932], ["Zr", "1a", 0.6917, 0.8857, 0.4111], ["Zr", "1a", 0.7474, 0.702, 0.0441], ["Zr", "1a", 0.8064, 0.491, 0.7146], ["Zr", "1a", 0.893, 0.2254, 0.3389], ["O", "1a", 0.1144, 0.0537, 0.4419], ["O", "1a", 0.1201, 0.144, 0.1164], ["O", "1a", 0.2007, 0.9408, 0.7674], ["O", "1a", 0.2087, 0.8007, 0.1162], ["O", "1a", 0.2517, 0.7353, 0.4468], ["O", "1a", 0.2734, 0.5959, 0.7648], ["O", "1a", 0.2855, 0.4717, 0.0779], ["O", "1a", 0.308, 0.4175, 0.392], ["O", "1a", 0.442, 0.0655, 0.4048], ["O", "1a", 0.4829, 0.1453, 0.0586], ["O", "1a", 0.5147, 0.871, 0.9381], ["O", "1a", 0.5668, 0.7644, 0.2734], ["O", "1a", 0.5793, 0.7004, 0.6296], ["O", "1a", 0.6401, 0.3881, 0.3508], ["O", "1a", 0.6489, 0.351, 0.6932], ["O", "1a", 0.7791, 0.1266, 0.1886], ["O", "1a", 0.8849, 0.7921, 0.1945], ["O", "1a", 0.9213, 0.6901, 0.509], ["O", "1a", 0.9503, 0.5985, 0.8249], ["O", "1a", 0.9504, 0.4746, 0.1572], ["O", "1a", 0.9843, 0.3671, 0.4853], ["O", "1a", 0.9962, 0.263, 0.8232], ["N", "1a", 0.3509, 0.2653, 0.7179], ["N", "1a", 0.6274, 0.5181, 0.9774], ["N", "1a", 0.7751, 0.0211, 0.5471], ["N", "1a", 0.8458, 0.9315, 0.8737]], "relaxed_in": "r²SCAN", "starting_structure": "a calculated one from the Materials Project"}, "ground_state": {"method": "r²SCAN", "program": "dft", "energy_above_hull_meV_per_atom": 36, "magnetic_order": "none"}, "notes_on_the_results": {"notes": ["Every transition is moved up by 0.92 eV, which makes the least direct gap 4.59 eV, as in HSE06. The band gap in HSE06 is 4.55 eV, and without phonons nothing is absorbed between the two.", "The transition across r²SCAN's least direct gap, at the zone-boundary point k = (0, 0.5, 0), is weak: its Kane energy 2|p|²/m is 0.18 eV, as a mean over polarisations. The first transition at that point whose mean Kane energy is 1 eV or more lies 1.06 eV higher.", "Some polarisation reaches 1 per μm at 4.59 eV, and at 4.68 eV all of them do, a spread of 0.09 eV. The first polarisation lies at 49° from a and the last at 39° from a, 87° apart.", "Up to 12 eV, the mean ε₂, smoothed, has a peak of 8.2 at 9.9 eV.", "The onsets share the error of HSE06's gap. In our tests on crystals other than halides to which it gave 4 to 6 eV, HSE06 missed 14 measured band gaps by 0.4 eV on average, nearly always too narrow, and 28 edges of absorption by as much, either way."]}, "run_times": {"this_property": ["HSE06 single point with band energies (40 atoms, 12 k-points, bands at 8 k-points): 2.0 min on 16 vCPUs (AMD EPYC).", "r²SCAN single point with independent-particle optics, 2 runs (40 atoms, 36 k-points): 56 s (1 k-point for the optics, 135 empty bands) and 19 min (177 empty bands) on 16 vCPUs (AMD EPYC).", "Together these used 5.8 vCPU-hours."]}}